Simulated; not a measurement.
{"formula": "Cu3Au4Al", "space_group": "I4/mmm", "property": "optical response and colour of a metal", "method": {"name": "r²SCAN", "program": "dft", "known_error": "In our tests on 21 metals, its reflectance near 633 nm missed the measured one by 4 percentage points in the median, but by 19 to 28 in copper, TiN and AuAl₂, and in an earlier test by 38 in VN."}, "notes": ["The spectrum is that of independent particles, without local fields or spin–orbit coupling. The free electrons' damping isn't calculated, but taken as 0.1 eV. The transitions between bands are smeared by 0.1 eV, and their lifetimes, which would smooth peaks and dips, are left out.", "A reflectance is a flat surface's at normal incidence, and the colour is that of its mirror reflection in daylight. They and ε are means over polarisations. The film is free-standing and has that mean ε, and the sunlight is AM1.5G. The sphere is far smaller than the wavelength, and a value for a range is a mean over photon energy.", "r²SCAN puts the filled d bands of Cu and Au too high, so any transitions from them begin too low, in a true metal by some tenths of an eV.", "The lowest plasmon is taken as the first energy at which ε₁ rises through zero with an ε₂ under 2, or under 5 if that zero is sharp."], "structure": {"cell": {"a": 4.245, "c": 13.149}, "sites": [["Cu", "2a", 0, 0, 0], ["Cu", "4e", 0, 0, 0.2491], ["Au", "8g", 0, 0.5, 0.1249], ["Al", "2b", 0, 0, 0.5]], "relaxed_in": "r²SCAN", "starting_structure": "a calculated one from the Alexandria database"}, "values": {"unscreened_plasma_energy_of_free_electrons_eV": 8.39, "least_unscreened_plasma_energy_over_polarisations_eV": 8.34, "polarisation_of_plasmon_and_onset": "none, as they are those of the mean ε", "lowest_plasmon_eV": null, "interband_onset_eV": null, "reflectance_percent": {"450 nm": 46, "550 nm": 65, "633 nm": 85, "650 nm": 88}, "permittivity_at_633_nm": {"ε1": -12, "ε2": 4.0}, "interband_ε2": {"0.5 eV": 65, "0.75 eV": 29, "1 eV": 10, "1.25 eV": 5.1, "1.5 eV": 3.0, "2 eV": 3.3, "3 eV": 9.1, "5 eV": 4.8}, "plasmonic_quality_−ε1/ε2_at_633_nm": 3.1, "colour_CIELAB": {"L*": 85, "a*": 8, "b*": 19, "C*": 21}, "sunlight_absorbed_by_an_opaque_piece_percent": 20, "daylight_through_a_10_nm_film_percent": 51, "width_of_hyperbolic_range_eV": 0.0, "absorption_of_a_small_sphere_in_water_um2_per_um3": {"400 to 700 nm": 29, "700 to 1350 nm": 0.9}, "mean_interband_ε2_from_800_to_2500_nm": 18}, "ground_state": {"method": "r²SCAN", "program": "dft", "energy_above_hull_meV_per_atom": 0, "magnetic_order": "none"}, "notes_on_the_results": {"notes": ["The free electrons' plasma energy is 8.39 eV (8.4 across c and 8.3 along c). The mean ε₁ first rises through zero at 5.78 eV, but with an ε₂ of 4.8 that is too damped to count as a plasmon. With such a loss a zero counts only if its width is under a fifth of its energy, and this one's width is more than that energy. The mean ε has no plasmon up to 23 eV.", "Up to 8 eV, the mean ε₂ of the transitions between bands has a local peak of 9.1 at 3.0 eV. It is already over 1 at 0.3 eV, the lowest energy that is looked at, so no onset is given.", "Between 0.5 and 5 eV, a small sphere of it in water absorbs with its most prominent peak at 2.43 eV, where its cross-section for each volume is 40 μm² per μm³ and ε is −4.5 + 6.3i for the polarisation that absorbs most. By 5 eV that cross-section has risen further, to 78. The sphere's plasmon needs ε₁ near −3.5 and a small ε₂.", "From 5.88 eV to 6.37 eV, ε₁ is negative for one polarisation and positive for another, and that is the widest of several such stretches. But to count as hyperbolic it has to be larger in size than ε₂ in both, and no such range is 0.05 eV wide. Within that stretch it comes nearest at 6.23 eV, where ε is 0.26 + 4.8i across c and −0.26 + 4.9i along c."]}, "run_times": {"this_property": ["r²SCAN single point with independent-particle optics (8 atoms, 512 k-points, 108 bands, k·p interpolation between the k-points): 77 s on 4 vCPUs (AMD EPYC)."]}}